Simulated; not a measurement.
{"formula": "Mn2Rh6B", "space_group": "Fm-3m", "property": "magnetic moments under pressure", "method": {"name": "r²SCAN, from cells of slightly less and more volume with the shape and atoms relaxed, at 0 K", "program": "dft", "known_error": "In our tests of r²SCAN on three strongly magnetic metals, the net moment's fall with pressure was within 12% of the measured one in two of them, but three times too small in YFe₂, and in 29 crystals whose d ln m/d ln V was 1 or more, another meta-GGA found no magnetic order in half, and typically differed by a factor of two in the rest."}, "notes": ["The remaining notes are on the crystal's structure and ground state.", "r²SCAN can give a metal moments that are too large, or that the real one lacks, and can choose the wrong order."], "caution": "The crystal's structure or ground state is in some doubt; see the notes after the results.", "values": {"log_moment_slope_with_log_volume": 0.47, "hydrostatic_bulk_modulus_GPa": 215}, "structure": {"cell": {"a": 7.839}, "sites": [["Mn", "8c", 0.25, 0.25, 0.25], ["Rh", "24e", 0.2594, 0, 0], ["B", "4a", 0, 0, 0]], "relaxed_in": "r²SCAN", "starting_structure": "a calculated one from the Open Quantum Materials Database"}, "ground_state": {"method": "r²SCAN", "program": "dft", "energy_above_hull_meV_per_atom": 13, "magnetic_order": "antiferromagnetic"}, "notes_on_the_results": {"notes": ["With 2% less and more volume (steps of 0.02 in ln V), and the shape and atoms relaxed, in the same magnetic order, the pressure changes by +4.50 and −4.08 GPa, which is a bulk modulus of 215 GPa.", "The integral of the spin density's size, which is 1.04 μB per atom, changes by −0.95% when squeezed and by +0.92% when stretched, so d ln m/d ln V is 0.47.", "The remaining notes are on the crystal's structure and ground state.", "In its magnetic order, a distortion strains the crystal by up to 0.5%, which is averaged out in the structure that is given."]}, "run_times": {"this_property": ["r²SCAN relaxation in a fixed cell, 5 runs (18 atoms, 392 k-points, spin-polarised): from 36 s (2 steps) to 62 s (3 steps) on 16 vCPUs (AMD EPYC), summing to 4.3 min."]}}